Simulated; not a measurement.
{"series": "recombinative desorption, as the crystal changes (reaction: Cl* + H* → HCl(g); face: (110); cover of the other sites: H; site: two bonded surface atoms)", "what_changes": "the crystal", "about": "These values are gathered from the members' own records, and the series may have further members that aren't given here. A pair of members is compared in the methods that have both. The methods disagree on it if two put it in opposite orders, each by more than any stated margin, and it's otherwise too close to tell if one is within that margin. Signs are counted likewise. A percentage is null where the mean size is within the margin. Agreement between methods doesn't show that they're right.", "quantities": [{"quantity": "the barrier from the lowest earlier minimum on the surface to the saddle, in eV", "methods_and_checks": [{"for": ["Ge, at two bonded surface atoms (Ge–Cl and Ge–H)", "Si, at two bonded surface atoms (Si–Cl and Si–H)"], "about": "Plane-wave PAW DFT on slabs in the DFT code, with no zero-point terms. A learned potential proposed the structures, r²SCAN+rVV10 converged them, and any other method is a single point on those. This sort of step missed our check against measurements. Against 6 measured barriers to the desorption of H₂ from Si, Ge and diamond, and of HCl and HBr from Ge, with zero-point terms added and the lowest of our mechanisms for each, r²SCAN+rVV10 was off by 0.33 eV on average (15% of their mean size), and too high in 4. On the same structures the error was 0.34 eV (15%) in HSE06-D3(BJ), 0.43 eV (19%) in rev-vdW-DF2, 0.49 eV (21%) in RPBE. Of 8 differences over 0.3 eV between those cases, r²SCAN+rVV10 had the right sign in 8, and was off by 0.63 eV (39%) on average. Most of the references rest on desorption peaks with an assumed prefactor, and are uncertain by about 15%. The largest misses, on diamond, are each for one mechanism. RPBE has no dispersion term, so can put a state that dispersion binds, as it does a large adsorbed molecule, far too high. The methods' agreement is therefore also counted without it. A value “on a cluster” is a hybrid's on the slab, corrected to the named method on a cluster that is cut from it, and so isn't independent of that hybrid's."}, {"for": ["diamond, at two bonded surface atoms (C–Cl and C–H)"], "about": "Plane-wave PAW DFT on slabs in the DFT code, with no zero-point terms. A learned potential proposed the structures, r²SCAN+rVV10 converged them, and any other method is a single point on those. This sort of step missed our check against measurements. Against 6 measured barriers to the desorption of H₂ from Si, Ge and diamond, and of HCl and HBr from Ge, with zero-point terms added and the lowest of our mechanisms for each, r²SCAN+rVV10 was off by 0.33 eV on average (15% of their mean size), and too high in 4. On the same structures the error was 0.34 eV (15%) in HSE06-D3(BJ), 0.43 eV (19%) in rev-vdW-DF2, 0.49 eV (21%) in RPBE. Of 8 differences over 0.3 eV between those cases, r²SCAN+rVV10 had the right sign in 8, and was off by 0.63 eV (39%) on average. Most of the references rest on desorption peaks with an assumed prefactor, and are uncertain by about 15%. The largest misses, on diamond, are each for one mechanism. RPBE has no dispersion term, so can put a state that dispersion binds, as it does a large adsorbed molecule, far too high. The methods' agreement is therefore also counted without it."}], "members": [{"member": "Ge, at two bonded surface atoms (Ge–Cl and Ge–H)", "r²SCAN+rVV10": 2.0, "CCSD(T) on a cluster": 2.21, "HSE06-D3(BJ)": 2.04, "rev-vdW-DF2": 1.74, "RPBE": 1.74, "ωB97M-V on a cluster": 2.22}, {"member": "Si, at two bonded surface atoms (Si–Cl and Si–H)", "r²SCAN+rVV10": 2.82, "CCSD(T) on a cluster": 2.89, "HSE06-D3(BJ)": 2.74, "rev-vdW-DF2": 2.58, "RPBE": 2.55, "ωB97M-V on a cluster": 2.85}, {"member": "diamond, at two bonded surface atoms (C–Cl and C–H)", "note": "Its own record lists a doubt. Its saddle is very loose, or another motion's.", "r²SCAN+rVV10": 2.31, "HSE06-D3(BJ)": 2.44, "rev-vdW-DF2": 2.25, "RPBE": 1.76, "ωB97M-V": 2.58}], "agreement": {"margin": 0.03, "all methods but CCSD(T) on a cluster and RPBE and ωB97M-V on a cluster": {"on_each_member's_sign": {"agree": 3, "disagree": 0}, "on_each_pair's_order": {"agree": 3, "disagree": 0}}, "all methods": {"on_each_member's_sign": {"agree": 3, "disagree": 0}, "on_each_pair's_order": {"agree": 2, "disagree": 0, "too_close_to_tell": 1}}, "HSE06-D3(BJ) against r²SCAN+rVV10": {"on_each_member's_sign": {"agree": 3, "disagree": 0}, "on_each_pair's_order": {"agree": 3, "disagree": 0}, "mean_difference": 0.03, "mean_absolute_difference_as_percent_of_the_mean_size": 3.5, "mean_absolute_difference_in_changes_between_members_as_percent_of_their_mean_size": 25.6}, "rev-vdW-DF2 against r²SCAN+rVV10": {"on_each_member's_sign": {"agree": 3, "disagree": 0}, "on_each_pair's_order": {"agree": 3, "disagree": 0}, "mean_difference": -0.187, "mean_absolute_difference_as_percent_of_the_mean_size": 7.9, "mean_absolute_difference_in_changes_between_members_as_percent_of_their_mean_size": 24.4}, "RPBE against r²SCAN+rVV10": {"on_each_member's_sign": {"agree": 3, "disagree": 0}, "on_each_pair's_order": {"agree": 2, "disagree": 0, "too_close_to_tell": 1}, "mean_difference": -0.36, "mean_absolute_difference_as_percent_of_the_mean_size": 15.1, "mean_absolute_difference_in_changes_between_members_as_percent_of_their_mean_size": 35.4}, "CCSD(T) on a cluster against r²SCAN+rVV10": {"on_each_member's_sign": {"agree": 2, "disagree": 0}, "on_each_pair's_order": {"agree": 1, "disagree": 0}, "mean_difference": 0.14, "mean_absolute_difference_as_percent_of_the_mean_size": 5.8, "mean_absolute_difference_in_changes_between_members_as_percent_of_their_mean_size": 17.1}, "ωB97M-V on a cluster against r²SCAN+rVV10": {"on_each_member's_sign": {"agree": 2, "disagree": 0}, "on_each_pair's_order": {"agree": 1, "disagree": 0}, "mean_difference": 0.125, "mean_absolute_difference_as_percent_of_the_mean_size": 5.2, "mean_absolute_difference_in_changes_between_members_as_percent_of_their_mean_size": 23.2}}}, {"quantity": "the largest rise on the whole way from the reactants to the products, any desorption included, in eV", "methods_and_checks": [{"for": ["Ge, at two bonded surface atoms (Ge–Cl and Ge–H)", "Si, at two bonded surface atoms (Si–Cl and Si–H)"], "about": "Plane-wave PAW DFT on slabs in the DFT code, with no zero-point terms. A learned potential proposed the structures, r²SCAN+rVV10 converged them, and any other method is a single point on those. This sort of step missed our check against measurements. Against 6 measured barriers to the desorption of H₂ from Si, Ge and diamond, and of HCl and HBr from Ge, with zero-point terms added and the lowest of our mechanisms for each, r²SCAN+rVV10 was off by 0.33 eV on average (15% of their mean size), and too high in 4. On the same structures the error was 0.34 eV (15%) in HSE06-D3(BJ), 0.43 eV (19%) in rev-vdW-DF2, 0.49 eV (21%) in RPBE. Of 8 differences over 0.3 eV between those cases, r²SCAN+rVV10 had the right sign in 8, and was off by 0.63 eV (39%) on average. Most of the references rest on desorption peaks with an assumed prefactor, and are uncertain by about 15%. The largest misses, on diamond, are each for one mechanism. RPBE has no dispersion term, so can put a state that dispersion binds, as it does a large adsorbed molecule, far too high. The methods' agreement is therefore also counted without it. A value “on a cluster” is a hybrid's on the slab, corrected to the named method on a cluster that is cut from it, and so isn't independent of that hybrid's."}, {"for": ["diamond, at two bonded surface atoms (C–Cl and C–H)"], "about": "Plane-wave PAW DFT on slabs in the DFT code, with no zero-point terms. A learned potential proposed the structures, r²SCAN+rVV10 converged them, and any other method is a single point on those. This sort of step missed our check against measurements. Against 6 measured barriers to the desorption of H₂ from Si, Ge and diamond, and of HCl and HBr from Ge, with zero-point terms added and the lowest of our mechanisms for each, r²SCAN+rVV10 was off by 0.33 eV on average (15% of their mean size), and too high in 4. On the same structures the error was 0.34 eV (15%) in HSE06-D3(BJ), 0.43 eV (19%) in rev-vdW-DF2, 0.49 eV (21%) in RPBE. Of 8 differences over 0.3 eV between those cases, r²SCAN+rVV10 had the right sign in 8, and was off by 0.63 eV (39%) on average. Most of the references rest on desorption peaks with an assumed prefactor, and are uncertain by about 15%. The largest misses, on diamond, are each for one mechanism. RPBE has no dispersion term, so can put a state that dispersion binds, as it does a large adsorbed molecule, far too high. The methods' agreement is therefore also counted without it."}], "members": [{"member": "Ge, at two bonded surface atoms (Ge–Cl and Ge–H)", "r²SCAN+rVV10": 2.13, "CCSD(T) on a cluster": 2.21, "HSE06-D3(BJ)": 2.13, "rev-vdW-DF2": 1.74, "RPBE": 1.74, "ωB97M-V on a cluster": 2.22}, {"member": "Si, at two bonded surface atoms (Si–Cl and Si–H)", "r²SCAN+rVV10": 3.12, "CCSD(T) on a cluster": 3.07, "HSE06-D3(BJ)": 3.06, "rev-vdW-DF2": 2.85, "RPBE": 2.55, "ωB97M-V on a cluster": 3.14}, {"member": "diamond, at two bonded surface atoms (C–Cl and C–H)", "note": "Its own record lists a doubt.", "r²SCAN+rVV10": 2.43, "HSE06-D3(BJ)": 2.58, "rev-vdW-DF2": 2.35, "RPBE": 1.76, "ωB97M-V": 2.71}], "agreement": {"margin": 0.03, "all methods but CCSD(T) on a cluster and RPBE and ωB97M-V on a cluster": {"on_each_member's_sign": {"agree": 3, "disagree": 0}, "on_each_pair's_order": {"agree": 3, "disagree": 0}}, "all methods": {"on_each_member's_sign": {"agree": 3, "disagree": 0}, "on_each_pair's_order": {"agree": 2, "disagree": 0, "too_close_to_tell": 1}}, "HSE06-D3(BJ) against r²SCAN+rVV10": {"on_each_member's_sign": {"agree": 3, "disagree": 0}, "on_each_pair's_order": {"agree": 3, "disagree": 0}, "mean_difference": 0.03, "mean_absolute_difference_as_percent_of_the_mean_size": 2.7, "mean_absolute_difference_in_changes_between_members_as_percent_of_their_mean_size": 21.2}, "rev-vdW-DF2 against r²SCAN+rVV10": {"on_each_member's_sign": {"agree": 3, "disagree": 0}, "on_each_pair's_order": {"agree": 3, "disagree": 0}, "mean_difference": -0.247, "mean_absolute_difference_as_percent_of_the_mean_size": 9.6, "mean_absolute_difference_in_changes_between_members_as_percent_of_their_mean_size": 31.3}, "RPBE against r²SCAN+rVV10": {"on_each_member's_sign": {"agree": 3, "disagree": 0}, "on_each_pair's_order": {"agree": 2, "disagree": 0, "too_close_to_tell": 1}, "mean_difference": -0.543, "mean_absolute_difference_as_percent_of_the_mean_size": 21.2, "mean_absolute_difference_in_changes_between_members_as_percent_of_their_mean_size": 28.3}, "CCSD(T) on a cluster against r²SCAN+rVV10": {"on_each_member's_sign": {"agree": 2, "disagree": 0}, "on_each_pair's_order": {"agree": 1, "disagree": 0}, "mean_difference": 0.015, "mean_absolute_difference_as_percent_of_the_mean_size": 2.5, "mean_absolute_difference_in_changes_between_members_as_percent_of_their_mean_size": 13.1}, "ωB97M-V on a cluster against r²SCAN+rVV10": {"on_each_member's_sign": {"agree": 2, "disagree": 0}, "on_each_pair's_order": {"agree": 1, "disagree": 0}, "mean_difference": 0.055, "mean_absolute_difference_as_percent_of_the_mean_size": 2.1, "mean_absolute_difference_in_changes_between_members_as_percent_of_their_mean_size": 7.1}}}, {"quantity": "the reaction energy, in eV", "methods_and_checks": [{"for": ["Ge, at two bonded surface atoms (Ge–Cl and Ge–H)", "Si, at two bonded surface atoms (Si–Cl and Si–H)"], "about": "Plane-wave PAW DFT on slabs in the DFT code, with no zero-point terms. A learned potential proposed the structures, r²SCAN+rVV10 converged them, and any other method is a single point on those. This sort of step missed our check against measurements. Against 6 measured barriers to the desorption of H₂ from Si, Ge and diamond, and of HCl and HBr from Ge, with zero-point terms added and the lowest of our mechanisms for each, r²SCAN+rVV10 was off by 0.33 eV on average (15% of their mean size), and too high in 4. On the same structures the error was 0.34 eV (15%) in HSE06-D3(BJ), 0.43 eV (19%) in rev-vdW-DF2, 0.49 eV (21%) in RPBE. Of 8 differences over 0.3 eV between those cases, r²SCAN+rVV10 had the right sign in 8, and was off by 0.63 eV (39%) on average. Most of the references rest on desorption peaks with an assumed prefactor, and are uncertain by about 15%. The largest misses, on diamond, are each for one mechanism. RPBE has no dispersion term, so can put a state that dispersion binds, as it does a large adsorbed molecule, far too high. The methods' agreement is therefore also counted without it. A value “on a cluster” is a hybrid's on the slab, corrected to the named method on a cluster that is cut from it, and so isn't independent of that hybrid's."}, {"for": ["diamond, at two bonded surface atoms (C–Cl and C–H)"], "about": "Plane-wave PAW DFT on slabs in the DFT code, with no zero-point terms. A learned potential proposed the structures, r²SCAN+rVV10 converged them, and any other method is a single point on those. This sort of step missed our check against measurements. Against 6 measured barriers to the desorption of H₂ from Si, Ge and diamond, and of HCl and HBr from Ge, with zero-point terms added and the lowest of our mechanisms for each, r²SCAN+rVV10 was off by 0.33 eV on average (15% of their mean size), and too high in 4. On the same structures the error was 0.34 eV (15%) in HSE06-D3(BJ), 0.43 eV (19%) in rev-vdW-DF2, 0.49 eV (21%) in RPBE. Of 8 differences over 0.3 eV between those cases, r²SCAN+rVV10 had the right sign in 8, and was off by 0.63 eV (39%) on average. Most of the references rest on desorption peaks with an assumed prefactor, and are uncertain by about 15%. The largest misses, on diamond, are each for one mechanism. RPBE has no dispersion term, so can put a state that dispersion binds, as it does a large adsorbed molecule, far too high. The methods' agreement is therefore also counted without it."}], "members": [{"member": "Ge, at two bonded surface atoms (Ge–Cl and Ge–H)", "r²SCAN+rVV10": 2.13, "CCSD(T) on a cluster": 2.13, "HSE06-D3(BJ)": 2.13, "rev-vdW-DF2": 1.72, "RPBE": 1.34, "ωB97M-V on a cluster": 2.19}, {"member": "Si, at two bonded surface atoms (Si–Cl and Si–H)", "r²SCAN+rVV10": 3.12, "CCSD(T) on a cluster": 3.07, "HSE06-D3(BJ)": 3.06, "rev-vdW-DF2": 2.85, "RPBE": 2.44, "ωB97M-V on a cluster": 3.14}, {"member": "diamond, at two bonded surface atoms (C–Cl and C–H)", "note": "Its own record lists a doubt.", "r²SCAN+rVV10": 2.43, "HSE06-D3(BJ)": 2.58, "rev-vdW-DF2": 2.35, "RPBE": 1.68, "ωB97M-V": 2.71}], "agreement": {"margin": 0.03, "all methods but CCSD(T) on a cluster and RPBE and ωB97M-V on a cluster": {"on_each_member's_sign": {"agree": 3, "disagree": 0}, "on_each_pair's_order": {"agree": 3, "disagree": 0}}, "all methods": {"on_each_member's_sign": {"agree": 3, "disagree": 0}, "on_each_pair's_order": {"agree": 3, "disagree": 0}}, "HSE06-D3(BJ) against r²SCAN+rVV10": {"on_each_member's_sign": {"agree": 3, "disagree": 0}, "on_each_pair's_order": {"agree": 3, "disagree": 0}, "mean_difference": 0.03, "mean_absolute_difference_as_percent_of_the_mean_size": 2.7, "mean_absolute_difference_in_changes_between_members_as_percent_of_their_mean_size": 21.2}, "rev-vdW-DF2 against r²SCAN+rVV10": {"on_each_member's_sign": {"agree": 3, "disagree": 0}, "on_each_pair's_order": {"agree": 3, "disagree": 0}, "mean_difference": -0.253, "mean_absolute_difference_as_percent_of_the_mean_size": 9.9, "mean_absolute_difference_in_changes_between_members_as_percent_of_their_mean_size": 33.3}, "RPBE against r²SCAN+rVV10": {"on_each_member's_sign": {"agree": 3, "disagree": 0}, "on_each_pair's_order": {"agree": 3, "disagree": 0}, "mean_difference": -0.74, "mean_absolute_difference_as_percent_of_the_mean_size": 28.9, "mean_absolute_difference_in_changes_between_members_as_percent_of_their_mean_size": 11.1}, "CCSD(T) on a cluster against r²SCAN+rVV10": {"on_each_member's_sign": {"agree": 2, "disagree": 0}, "on_each_pair's_order": {"agree": 1, "disagree": 0}, "mean_difference": -0.025, "mean_absolute_difference_as_percent_of_the_mean_size": 1.0, "mean_absolute_difference_in_changes_between_members_as_percent_of_their_mean_size": 5.1}, "ωB97M-V on a cluster against r²SCAN+rVV10": {"on_each_member's_sign": {"agree": 2, "disagree": 0}, "on_each_pair's_order": {"agree": 1, "disagree": 0}, "mean_difference": 0.04, "mean_absolute_difference_as_percent_of_the_mean_size": 1.5, "mean_absolute_difference_in_changes_between_members_as_percent_of_their_mean_size": 4.0}}}]}